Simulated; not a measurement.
{"formula": "BaZrS3", "space_group": "Pnma", "property": "point defect", "of": {"defect": "Zr on Ba's site"}, "method": {"name": "DD-RSH-CAM supercell at one k-point, with the atoms held where r²SCAN+rVV10 left them after a search in PBEsol, and corrected for its size", "program": "VASP 6.6.1, with our DFT code for the band gap and the permittivities, and pydefect 0.10.1 for the correction", "known_error": "This sort of defect wasn't checked systematically, but donors' levels deeper than 0.1 eV were 0.4 eV from measured ones on average, and anion vacancies' 0.2 eV."}, "notes": ["Charges from +2 to 0 were calculated, in a supercell of 60 atoms whose images lie 10.0 Å apart. There, at one mean-value k-point, away from Γ, VASP relaxed eleven defect structures with PBEsol, and then, with r²SCAN+rVV10, the best at each charge that the defect held. A relaxation stops, often at its first step in the second functional, once it is predicted to gain under 4 meV more in the first or 8 meV in the second, and that gain is counted. One that runs out of steps may have up to 50 meV left. The size correction (after Kumagai and Oba) uses a static permittivity of 59 to 66 by axis.", "Where Zr has a partly filled d or f shell, its levels are less sure, since its structures and spins come from semilocal functionals, and a hybrid too can misplace such a shell.", "Only the nearest neighbours are listed, so longer bonds may be left out.", "The remaining notes are on the crystal's structure and ground state.", "The gap in r²SCAN+rVV10 is typically 20 to 30% too narrow, by our tests."], "caution": "Some of these results are doubtful; see the notes after them.", "values": {"host_band_gap_eV": 1.99, "stable_charges": [2, 1, 0], "further_charges_may_be_stable": true, "transition_levels": [{"charges": "+2/+1", "above_valence_band_eV": 1.97, "below_conduction_band_eV": 0.02}, {"charges": "+1/0", "above_valence_band_eV": null, "below_conduction_band_eV": null}]}, "structure": {"cell": {"a": 7.098, "b": 9.993, "c": 7.011}, "sites": [["Ba", "4c", 0.0467, 0.25, 0.4902], ["Zr", "4a", 0, 0, 0], ["S", "4c", 0.4951, 0.25, 0.5633], ["S", "8d", 0.2105, 0.533, 0.7105]], "relaxed_in": "r²SCAN+rVV10", "starting_structure": "a calculated one from the Materials Project"}, "ground_state": {"method": "r²SCAN+rVV10", "program": "our DFT code", "energy_above_hull_meV_per_atom": 0, "magnetic_order": "none"}, "notes_on_the_results": {"notes": ["VASP then ran DD-RSH-CAM on three of the defect's structures and on the perfect cell, with the atoms held. Those are the states that were stable in r²SCAN or might become so, with any other spin that lay lowest in PBEsol but that neither of the two could hold, and the hybrid hasn't tested any other charge. The valence-band top is the perfect cell's highest level, moved by r²SCAN's step from its k-point to the true top, and the gap of 2.0 eV is DD-RSH-CAM's by our DFT code. DD-RSH-CAM's share of exact exchange falls from 100% at short range to 12% at long range, which is the inverse of the crystal's electronic permittivity, and is half way between at 0.4 Å. Where a band edge is made of d levels whose shell isn't full, DD-RSH-CAM's gap can be far too wide: by 1 to 3 eV in the monoxides from MnO to NiO (Liu et al., 2020, J. Phys.: Condens. Matter 32, 015502). In our tests it is 0.7 eV too wide in TiO₂, whose shell is empty, and in LiCoO₂, whose cobalt has no moment, it is 6.5 eV where HSE06 gives 4.2.", "As the Fermi level rises through the gap, the defect's charge goes from +2 to +1, then 0. (+2/+1) lies 1.97 eV above the valence-band top and 0.02 eV below the conduction-band bottom. (+1/0) isn't settled: at a charge of 0, a further electron may well be held like the one before it, but this method can't show by how much. It isn't known whether the defect can turn negative.", "Counting from the valence-band top, the study from r²SCAN+rVV10's energies, in HSE06's gap of 1.8 eV, has (+2/+1) shallow, under 0.01 eV from the conduction-band bottom by a hydrogen-like model; (+1/0) shallow, under 0.01 eV from the conduction-band bottom by a hydrogen-like model.", "At a charge of +2, it has 6 S at 2.57 to 2.66 Å, where Ba had 8 S at 3.15 to 3.43 Å (of which 3 S are now 4.22 to 4.48 Å away), and lies 1.3 Å off the site, and one S atom has moved 0.9 Å towards the defect's site. At a charge of +1, with one unpaired electron and 59% of the atoms' spin on two Zr, it has 6 S at 2.61 to 2.67 Å, where Ba had 8 S at 3.15 to 3.43 Å (of which 3 S are now 4.29 to 4.56 Å away), and lies 1.4 Å off the site, and one S atom has moved 0.9 Å towards the defect's site.", "These further numbers aren't settled. By DD-RSH-CAM's own states, at +2, +1 and 0, (+1/0) lies 0.08 eV inside the conduction band."]}, "run_times": {"this_property": ["Our DFT code, r²SCAN DFPT permittivity and Born charges with their ground state (20 atoms, 72 k-points, further k-points of its own for the field's response): 1.7 min on 16 vCPUs (AMD EPYC).", "Our DFT code, RPA@r²SCAN dielectric matrix at one q-point with its ground state (20 atoms, 2 k-points, 2,074 empty bands, 150 eV screening cutoff): 65 s on 16 vCPUs (AMD EPYC).", "Our DFT code, DD-RSH-CAM single point (20 atoms, 32 k-points): 2.9 min on 32 vCPUs (Intel Xeon).", "Our DFT code, DD-RSH-CAM's screened stand-in single point with band energies (20 atoms, 32 k-points, bands at 4 k-points): 2.0 min on 32 vCPUs (AMD EPYC).", "Our DFT code, r²SCAN single point, 2 runs (20 atoms): 14 s (24 k-points) and 29 s (90 k-points) on 4 vCPUs (Intel Xeon 6975P-C).", "Our DFT code, r²SCAN single point with band energies, 4 runs (20 atoms): from 12 s (32 k-points, bands at 4 k-points) to 36 s (24 k-points, bands at 57 k-points) on 4 vCPUs, summing to 1.8 min.", "Our DFT code, HSE06 single point with band energies (20 atoms, 32 k-points, bands at 4 k-points): 2.2 min on 32 vCPUs (AMD EPYC).", "Our DFT code, r²SCAN DFPT Γ-point phonons, permittivity and Born charges with their ground state (20 atoms, 72 k-points, further k-points of its own for the field's response): 2.7 min on 16 vCPUs (AMD EPYC).", "pydefect, finite-size charge corrections, 11 runs: 1 to 4 s each on 4 vCPUs (AMD EPYC), summing to 34 s.", "Its runs, timed or not, include those on the perfect crystal, and the semilocal search for the defect's structures."]}}